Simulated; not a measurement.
{"material": "amorphous Ge₁₄Te₇₃Se₁₃", "family": "infrared chalcogenide glasses", "design": {"base": "Te", "second": "Ge", "second_percent": 14, "third": "Se", "third_percent": 13, "fourth": null, "fourth_percent": 0}, "nominal_atomic_percent": {"Ge": 14.0, "Se": 13.0, "Te": 73.0}, "method": "One cell of this glass, which learned potentials quenched from the melt and DFT then relaxed. One cell's values scatter about the glass's. The melts were cooled under a load, which was chosen to bring six trial glasses near their measured densities. So fast a quench leaves more disorder than a real glass has, and the composition may really crystallise or unmix. VASP then calculated the cells in r²SCAN+rVV10 at one k-point, without spin. A cell counts as relaxed if no force is over 0.15 eV/Å. A learned potential proposes how the ions follow a strain or a field, and directions in which it slides are pinned. That can leave one cell's modulus a fifth too high. The moduli are Voigt's averages, an upper bound. Neighbours are counted within 0.4 Å of the sum of their covalent radii but not across four-membered rings, and their means are over the atoms. The mean bond length averages each kind of bond's median. The formation energy is from the elements' crystals and molecules, whose runs had their own cutoff and k-meshes, with no correction. The electrons' responses are plain r²SCAN's. The spectrum is of independent electrons on a finer mesh, with the empty bands raised by HSE06's shift. Tauc's line is fitted where α is 100,000 to 400,000 per cm. The index is at 1550 nm, from that spectrum alone. The index leaves out the defects' absorption, below the Tauc gap or under 0.25 eV in r²SCAN. A nearly gapless cell's index can be a fifth from the others'.", "check_against_measurements": {"summary": "Against measurements on chalcogenide films and glasses, this method's mean error, and its root-mean-square error in a change, were: density 3% low and 4% (32 cases, and 1 with no value); Young's modulus 14% low and 20% (32 cases); index 7% high and 11% (18 cases); dielectric constant κ 4% high and 24% (8 cases, and 2 with no value); Tauc gap 22% low and 29% (27 cases). Over amorphous materials of all sorts, they were 1% high and 2% for 50 bond lengths, and 1% high and 13% for 53 coordination numbers. Between like materials the Tauc gap did no better than predicting no change. There were too few cases to judge dielectric constant κ. No formation energy or thermal conductivity was compared.", "properties": {"density": {"bar": "met", "least_change_taken_as_resolved": "10%"}, "Young's modulus": {"bar": "missed, with an error in a change of 20%, against a bar of 13% and 44% for predicting no change", "least_change_taken_as_resolved": "22%"}, "refractive index": {"bar": "missed, with an error in a change of 11%, against a bar of 3.5% and 22% for predicting no change", "least_change_taken_as_resolved": "13%"}, "mean bond length": {"bar": "missed, with an error in a change of 2.7% among films, against a bar of 2% and 22% for predicting no change", "least_change_taken_as_resolved": "4%"}, "mean coordination number": {"bar": "missed, with an error in a change of 13% (15% among films), against a bar of 10% and 69% for predicting no change", "least_change_taken_as_resolved": "17%"}}, "failed": {"Tauc gap, between like materials": "an error in a change of 29%, against a bar of 9% and 24% for predicting no change"}}, "atoms_in_the_cell": {"Ge": 14, "Se": 13, "Te": 73}, "density_g_per_cm3": 5.31, "youngs_modulus_gpa": 19.226, "mean_coordination": 2.44, "mean_bond_length_angstrom": 2.698, "formation_energy_ev_per_atom": 0.05, "bulk_modulus_gpa": 14.226, "shear_modulus_gpa": 7.541, "failures": [], "structure_from_the_learned_potential": {"cubic_cell_side_angstrom": 15.105, "positions_angstrom": {"Ge": [[11.776, 10.948, 11.725], [11.388, 14.458, 11.777], [9.096, 6.238, 9.349], [9.405, 3.535, 10.693], [13.766, 12.485, 3.88], [0.725, 6.848, 14.942], [8.639, 9.723, 10.378], [0.601, 14.854, 6.162], [11.787, 7.405, 2.195], [12.932, 3.698, 1.938], [7.662, 0.516, 11.335], [4.068, 12.011, 12.203], [10.318, 10.755, 2.308], [10.716, 14.18, 2.825]], "Se": [[7.532, 5.001, 10.617], [3.862, 14.094, 11.054], [10.802, 4.603, 9.093], [9.857, 1.096, 2.095], [12.625, 12.801, 12.945], [9.44, 11.014, 12.215], [8.583, 10.884, 8.342], [9.029, 1.46, 9.62], [13.039, 14.609, 3.112], [10.256, 7.979, 10.437], [12.989, 9.034, 12.388], [10.266, 8.947, 0.792], [10.537, 12.681, 0.994]], "Te": [[9.72, 13.087, 5.057], [12.071, 5.222, 5.544], [5.801, 13.147, 1.932], [0.058, 10.459, 13.159], [13.803, 6.839, 9.272], [6.303, 4.534, 0.299], [0.88, 9.353, 2.716], [6.728, 1.193, 3.26], [12.333, 11.481, 9.238], [15.046, 7.87, 6.023], [1.923, 0.172, 3.948], [1.576, 9.367, 7.63], [14.321, 1.937, 6.59], [7.793, 8.206, 2.435], [3.916, 2.499, 11.304], [9.289, 14.938, 13.25], [0.809, 12.093, 2.418], [6.336, 2.167, 12.803], [4.592, 2.024, 1.634], [9.904, 6.817, 4.21], [6.513, 10.762, 0.055], [1.504, 3.535, 1.198], [0.743, 11.29, 10.511], [5.08, 1.518, 5.507], [14.339, 4.638, 14.688], [5.217, 2.575, 8.793], [14.298, 12.682, 6.386], [2.321, 14.54, 8.078], [8.116, 6.232, 14.129], [0.192, 0.285, 9.729], [9.849, 8.652, 6.385], [1.728, 1.4, 13.539], [6.214, 8.221, 13.648], [5.391, 12.504, 6.703], [14.234, 8.803, 0.629], [10.836, 2.949, 4.073], [8.104, 10.849, 3.703], [4.567, 5.209, 7.913], [1.268, 3.249, 9.736], [12.981, 1.433, 11.824], [3.225, 12.07, 5.08], [5.515, 7.211, 3.76], [8.512, 0.335, 5.987], [1.174, 14.104, 12.115], [6.511, 4.685, 3.14], [3.711, 5.682, 12.393], [10.201, 3.577, 13.239], [3.294, 10.143, 10.534], [2.513, 11.999, 14.257], [6.552, 12.251, 12.818], [12.678, 1.467, 14.62], [3.943, 14.653, 0.379], [0.456, 5.428, 7.337], [14.113, 4.926, 11.205], [6.926, 3.409, 6.339], [11.231, 1.22, 6.271], [6.274, 8.629, 10.824], [12.267, 10.328, 4.007], [0.044, 0.498, 0.473], [14.068, 5.593, 3.638], [0.568, 2.747, 4.081], [6.39, 13.809, 9.986], [3.807, 8.275, 6.39], [10.9, 13.846, 9.281], [2.503, 5.897, 9.837], [6.098, 9.798, 7.444], [10.644, 4.988, 1.437], [11.937, 5.789, 13.023], [2.046, 7.918, 12.943], [2.599, 4.221, 5.637], [7.809, 7.013, 7.23], [4.372, 10.926, 2.824], [2.224, 6.184, 1.885]]}}, "structure_relaxed_by_dft": {"cubic_cell_side_angstrom": 15.258, "positions_angstrom": {"Ge": [[11.884, 11.062, 11.797], [11.517, 14.593, 11.831], [9.225, 6.267, 9.51], [9.468, 3.495, 10.792], [13.935, 12.649, 3.913], [0.859, 6.812, 15.072], [8.705, 9.837, 10.47], [0.658, 15.023, 6.222], [11.994, 7.644, 2.302], [13.025, 3.741, 1.935], [7.699, 0.48, 11.408], [4.151, 12.146, 12.306], [10.42, 10.921, 2.351], [10.917, 14.385, 2.941]], "Se": [[7.625, 5.019, 10.756], [3.933, 14.225, 11.126], [10.952, 4.63, 9.31], [9.988, 1.129, 2.235], [12.694, 12.923, 13.043], [9.544, 11.112, 12.307], [8.627, 11.027, 8.441], [9.07, 1.442, 9.678], [13.268, 14.796, 3.128], [10.324, 8.091, 10.545], [13.127, 9.17, 12.468], [10.479, 9.125, 0.837], [10.624, 12.9, 1.098]], "Te": [[9.895, 13.336, 5.175], [12.266, 5.357, 5.509], [5.997, 13.155, 1.929], [0.052, 10.529, 13.242], [13.757, 7.041, 9.433], [6.298, 4.679, 0.154], [0.614, 9.34, 2.81], [7.013, 1.08, 3.71], [12.474, 11.594, 9.324], [15.12, 8.019, 6.214], [1.963, 0.195, 4.005], [1.665, 9.298, 7.852], [14.438, 1.926, 6.691], [7.843, 8.38, 2.434], [3.824, 2.479, 11.182], [9.387, 15.076, 13.288], [0.715, 12.043, 2.391], [6.33, 2.146, 12.78], [4.863, 1.924, 1.82], [10.04, 6.894, 4.247], [6.504, 10.743, 15.255], [1.74, 3.569, 1.281], [0.778, 11.38, 10.654], [4.929, 2.03, 5.39], [14.743, 4.539, 14.856], [5.173, 2.596, 8.76], [14.55, 12.814, 6.403], [2.336, 14.679, 8.171], [8.138, 6.467, 14.386], [0.233, 0.221, 9.878], [9.951, 8.669, 6.427], [1.717, 1.313, 13.738], [6.216, 8.285, 13.617], [5.43, 12.487, 6.787], [14.359, 8.675, 0.556], [11.053, 2.999, 4.117], [8.204, 10.926, 3.733], [4.453, 5.343, 7.936], [1.185, 3.186, 9.876], [13.173, 1.353, 11.923], [3.29, 12.081, 5.133], [5.593, 7.326, 3.748], [8.62, 0.349, 6.112], [1.266, 14.168, 12.288], [6.549, 4.824, 2.973], [3.721, 5.623, 12.398], [10.254, 3.351, 13.31], [3.375, 10.234, 10.677], [2.58, 12.145, 14.345], [6.643, 12.305, 12.94], [12.732, 1.548, 14.688], [4.087, 14.753, 0.582], [0.143, 5.543, 7.59], [14.087, 5.231, 11.504], [6.713, 3.997, 6.194], [11.652, 1.298, 6.305], [6.307, 8.768, 10.774], [12.22, 10.708, 4.253], [15.175, 0.483, 0.412], [14.276, 5.608, 3.593], [0.625, 2.802, 4.045], [6.447, 13.874, 10.096], [3.883, 8.28, 6.538], [11.013, 13.953, 9.344], [2.306, 5.889, 9.915], [6.256, 9.853, 7.551], [10.887, 5.299, 1.382], [11.957, 5.638, 13.271], [2.118, 7.887, 13.058], [2.5, 4.285, 5.772], [7.948, 7.049, 7.384], [4.409, 11.064, 2.797], [2.42, 6.235, 1.859]]}}, "run_times": ["melt and quench on a learned NEP in LAMMPS, and an anneal on PET-MAD-S 1.6, 6 runs (100 atoms): 1,071 to 1,111 s each on 4 vCPUs (AMD EPYC).", "r²SCAN+rVV10 relaxation in VASP, 6 runs (100 atoms): 814 to 2,144 s each on 16 vCPUs (AMD EPYC, Intel Xeon).", "a step, with no result, 4 runs: 79 to 95 s each on 16 vCPUs (AMD EPYC, Intel Xeon).", "r²SCAN+rVV10 elastic constants in VASP, 6 runs (100 atoms): 1,236 to 1,979 s each on 16 vCPUs (AMD EPYC, Intel Xeon).", "HSE06 levels in VASP, 4 runs (100 atoms): 232 to 269 s each on 16 vCPUs (AMD EPYC, Intel Xeon).", "r²SCAN optical spectrum in VASP, 4 runs (100 atoms): 543 to 850 s each on 16 vCPUs (AMD EPYC, Intel Xeon)."]}